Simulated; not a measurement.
{"formula": "TaS2", "space_group": "R3m", "property": "a calculation that gave no result", "of": {"calculation": "the phonons' Boltzmann equation", "settings": {"functional": "r2SCAN", "temperature": 300, "grain": 100}}, "method": {"name": "the phonons' Boltzmann equation, for the crystal as relaxed in r²SCAN+rVV10", "program": "dft"}, "notes": ["The remaining notes are on the crystal's structure and ground state.", "The magnetic orders were compared without spin–orbit coupling, which is strong on Ta, and can change which is lowest."], "caution": "The crystal's structure or ground state is in some doubt; see the notes after the results.", "structure": {"cell": {"a": 3.327, "c": 18.452}, "sites": [["Ta", "3a", 0, 0, 0], ["S", "3a", 0, 0, 0.2491], ["S", "3a", 0, 0, 0.4178]], "relaxed_in": "r²SCAN+rVV10", "starting_structure": "a calculated one from the Materials Project"}, "ground_state": {"method": "r²SCAN+rVV10", "program": "dft", "energy_above_hull_meV_per_atom": 0, "magnetic_order": "ferromagnetic", "kind_of_order_is_decided_in_this_method": false}, "notes_on_the_results": {"notes": ["The conductivity isn't settled, since in 2 of the first 2 pairs of displaced supercells the electrons settled with other magnetic moments than the crystal's at rest. The supercells have other k-points and another smearing than the ground state, which can change a metal's moments too.", "The remaining notes are on the crystal's structure and ground state.", "The magnetic order is undecided, since the lowest states are too close to rank with confidence. DFT often gives a metal weak moments that the real one lacks, so this one's may not be real."]}, "run_times": {"this_calculation": ["Drawing of randomly displaced supercells: 1 s on 4 vCPUs (AMD EPYC).", "r²SCAN+rVV10 single point, 4 runs (30 atoms, spin-polarised): from 48 s (3×3×3 k-mesh) to 84 s (36 k-points) on 16 vCPUs (AMD EPYC), summing to 4.3 min.", "Together these used 68 vCPU-minutes."]}}